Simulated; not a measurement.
{"formula": "ZnCO3", "space_group": "R-3c", "property": "the elastic constants, and the bulk, shear and Young's moduli", "method": {"name": "small strains, starting from the crystal as relaxed in rVV10", "program": "VASP 6.6.1", "run_in": "rVV10", "as_run": ["VASP strained the relaxed crystal, in rVV10."], "by_quantity": ["bulk modulus: rVV10, Hill's mean"], "in_general": "The cell is strained slightly along each independent direction, its atoms are relaxed, and the elastic constants are read from the stresses, in the ground state's own method and magnetic order. The moduli are Hill's means for a dense polycrystal at 0 K. They say how a perfect crystal gives at first, and nothing of when it yields or breaks. Our DFT code, VASP or ABINIT gives the forces and stresses, and our own scripts fit the constants to them. Outside our DFT code they also relax the atoms, and they correct VASP's stress for its cutoff."}, "notes": ["VASP strained the relaxed crystal, in rVV10."], "values": {"bulk_modulus_in_GPa": 124, "shear_modulus_in_GPa": 52, "Young's_modulus_in_GPa": 136}, "structure": {"cell": {"a": 4.719, "c": 15.113}, "sites": [["Zn", "6b", 0, 0, 0], ["C", "6a", 0, 0, 0.25], ["O", "18e", 0.2752, 0, 0.25]], "relaxed_in": "rVV10", "starting_structure": "a measured one from the Crystallography Open Database"}, "notes_on_the_results": {"notes": ["Elastic constants in GPa (atoms relaxed under strains of about 1%, x along a and y in the plane of a and b): C₁₁ = 241, C₁₂ = 110, C₁₃ = 77.4, C₃₃ = 149, C₄₄ = 40.5, C₁₄ = 7.0.", "A polycrystal, by Hill's mean: bulk modulus 124 GPa, shear modulus 51.6 GPa, Young's modulus 136 GPa, Poisson's ratio 0.32."]}, "run_times": {"this_calculation": ["The learned potential PET-OMat, finite-difference Hessian to precondition DFT's relaxation, 4 runs (10 atoms): 11 to 14 s each on 4 vCPUs (AMD EPYC), summing to 49 s.", "VASP, rVV10 relaxation in a fixed cell for the elastic constants, 4 runs (10 atoms, 200 k-points): from 70 s (3 steps) to 2.5 min (4 steps) on 16 vCPUs (AMD EPYC), summing to 8.2 min.", "Together these used 2.3 vCPU-hours."]}}